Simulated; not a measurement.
{"formula": "CaMg2In8", "space_group": "C2/m", "property": "plasma frequency and Fermi velocity", "method": {"name": "r²SCAN", "program": "The DFT code and BoltzTraP2 26.3.1", "known_error": "In our tests on 28 metals, its plasma frequencies missed the measured ones by 13% in the median and were mostly too high, most of all in the magnets Fe and FeSn, at 1.7 and 2.6 times the measured."}, "notes": ["BoltzTraP2 interpolated the bands from 4469 irreducible k-points. The sums over the Fermi surface are at 300 K, without spin–orbit coupling. The plasma frequency is Drude's, unscreened. All electrons are taken to have one mean free path λ, which isn't calculated. Correlations that make electrons heavier are left out."], "values": {"plasma_frequency_eV": 5.94, "rms_fermi_velocity_1e5_m_per_s": 9.05, "resistivity_times_mean_free_path_1e-16_ohm_m2": 13.7, "lowest_plasma_frequency_eV": 5.64, "highest_plasma_frequency_eV": 6.25, "resistivity_times_mean_free_path_along_best_axis_1e-16_ohm_m2": 13.0, "resistivity_times_mean_free_path_along_worst_axis_1e-16_ohm_m2": 14.5}, "structure": {"cell": {"a": 17.078, "b": 4.563, "c": 7.406, "beta": 107.96}, "sites": [["Ca", "2a", 0, 0, 0], ["Mg", "4i", 0.2707, 0, 0.3584], ["In", "4i", 0.0978, 0, 0.4677], ["In", "4i", 0.1844, 0, 0.9157], ["In", "4i", 0.3549, 0, 0.8036], ["In", "4i", 0.4511, 0, 0.2773]], "relaxed_in": "r²SCAN", "starting_structure": "a calculated one from the Alexandria database"}, "ground_state": {"method": "r²SCAN", "program": "dft", "energy_above_hull_meV_per_atom": 43, "magnetic_order": "none"}, "notes_on_the_results": {"notes": ["The plasma frequency is 6.25 eV along b, 5.91 at 9° from c and 5.64 at 9° from the normal to the bc plane, with a root mean square of 5.94. On their own k-mesh, these sums have 0.41 states per eV and atom at the Fermi level.", "The resistivity times λ is 13.0 × 10⁻¹⁶ Ω m² along b, 13.5 at 2° from c and 14.5 at 2° from the normal to the bc plane, with a harmonic mean of 13.7."]}, "run_times": {"this_property": ["r²SCAN single point with band energies, 10 runs (11 atoms, 200 k-points): from 14 s (bands at 86 k-points) to 56 s (bands at 2,235 k-points) on 16 vCPUs (AMD EPYC), summing to 5.0 min.", "BoltzTraP2, band interpolation and Boltzmann transport, 4 runs (11 atoms, 7 bands): from 7 s (86 irreducible k-points) to 26 s (1,700 irreducible k-points) on 4 vCPUs (AMD EPYC), summing to 59 s.", "BoltzTraP2, band interpolation and Boltzmann transport (11 atoms, 7 bands, 4,469 irreducible k-points): 88 s on 32 vCPUs (AMD EPYC).", "Together these used 2.2 vCPU-hours."]}}